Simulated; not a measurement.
{"formula": "BaBS3", "space_group": "P1", "property": "relaxed structure and formation energy", "method": {"name": "r²SCAN+rVV10", "program": "dft", "known_error": "On compounds with a large volume per atom in our tests, it missed measured formation enthalpies by 0.06 eV per atom and volumes by 1.7% on average. Its competing phases and elements may have used any of our builds. Put on one zero, their energies agreed within 0.13 meV per atom in nine of ten, but about one magnetic run in fifty ended in another state."}, "notes": ["A learned potential took the relaxation's first steps, and DFT finished it. No distortion of lower symmetry was looked for, except any that an order of spins or orbitals brings, so the crystal may be unstable against one.", "The hull is built from a list of measured and predicted phases of these elements, in the same method. Most of those were relaxed by a learned potential and then loosely by DFT, which in a few left the potential's cell as it was.", "A label such as Ba1 counts that element's sites, in the structure's order.", "The formation energy is relative to bcc Ba, α-rhombohedral B and orthorhombic S₈.", "Our list of phases has no other structure of this formula, so none was compared.", "The gap in r²SCAN+rVV10 is typically 20 to 30% too narrow, by our tests."], "values": {"formation_energy_eV_per_atom": -1.285, "energy_above_hull_meV_per_atom": 55, "cohesive_energy_eV_per_atom": 4.84, "band_gap_eV": 1.86, "gap_is_direct": false, "least_direct_gap_eV": 1.9, "density_g_per_cm3": 3.24, "volume_Å3_per_atom": 25.04, "magnetic_order": "none", "dimensions_of_bonding": 3, "is_polar": true, "nearest_neighbours_Å": {"B–S": 1.77, "S–S": 2.08, "Ba–S": 3.05}, "neighbours": {"Ba1": "9 S at 3.15 to 3.64 Å", "Ba2": "8 S at 3.05 to 3.40 Å", "B1 and B2": "3 S at 1.77 to 1.84 Å", "S1": "2 B at 1.84 Å (119° apart) and 2 Ba at 3.15 and 3.64 Å", "S2": "1 B at 1.77 Å and 3 Ba (1 at 3.18, 1 at 3.26 and 1 at 3.31 Å)", "S3 and S4": "1 B at 1.80 to 1.81 Å and 4 Ba at 3.23 to 3.57 Å", "S5": "1 S at 2.08 Å and 3 Ba (1 at 3.05, 1 at 3.11 and 1 at 3.25 Å)", "S6": "1 B at 1.82 Å, 1 S at 2.08 Å (B–S–S 108°) and 1 Ba at 3.40 Å"}, "shortest_distances_of_other_pairs_Å": {"Ba–B": 3.43}, "lowest_mixture_of_other_formulas": [{"formula": "Ba7B4S13", "space_group": "C2/c", "share_of_atoms": 0.48, "formation_energy_eV_per_atom": -1.761, "structure_is_from": "the Materials Project"}, {"formula": "BaB2S6", "space_group": "Cmce", "share_of_atoms": 0.45, "formation_energy_eV_per_atom": -0.917, "structure_is_by_analogy": true}, {"formula": "BaB2S4", "space_group": "Cc", "share_of_atoms": 0.07, "formation_energy_eV_per_atom": -1.165, "structure_is_from": "the Materials Project"}], "energy_above_that_mixture_meV_per_atom": 55}, "structure": {"cell": {"a": 4.38, "b": 6.617, "c": 9.372, "alpha": 70.56, "beta": 78.41, "gamma": 89.7}, "sites": [["Ba", "1a", 0, 0, 0], ["Ba", "1a", 0.2081, 0.6814, 0.5655], ["B", "1a", 0.2783, 0.3272, 0.232], ["B", "1a", 0.5497, 0.592, 0.8777], ["S", "1a", 0.3848, 0.5874, 0.0752], ["S", "1a", 0.42, 0.0743, 0.2376], ["S", "1a", 0.5927, 0.3672, 0.8095], ["S", "1a", 0.638, 0.8687, 0.751], ["S", "1a", 0.8134, 0.6377, 0.3421], ["S", "1a", 0.9913, 0.3358, 0.3994]], "relaxed_in": "r²SCAN+rVV10", "before_relaxation": {"source": "a calculated one from the Alexandria database", "space_group": "P1", "cell": {"a": 4.493, "b": 6.768, "c": 9.508, "alpha": 70.2, "beta": 77.43, "gamma": 86.92}, "sites": [["Ba", "1a", 0, 0, 0], ["Ba", "1a", 0.197, 0.678, 0.5623], ["B", "1a", 0.2693, 0.326, 0.226], ["B", "1a", 0.537, 0.5845, 0.8764], ["S", "1a", 0.3858, 0.5796, 0.0742], ["S", "1a", 0.3988, 0.0701, 0.2334], ["S", "1a", 0.5827, 0.365, 0.807], ["S", "1a", 0.6142, 0.8558, 0.7526], ["S", "1a", 0.8121, 0.6443, 0.3386], ["S", "1a", 0.9866, 0.3418, 0.391]]}}, "notes_on_the_results": {"notes": ["Through its 9 S, Ba1 shares faces with 2 Ba, edges with 4 Ba and 2 B, and corners with 4 Ba and 6 B. Through its 8 S, Ba2 shares faces with 2 Ba, edges with 4 Ba and 2 B, and corners with 4 Ba and 2 B. Through its 3 S, B1 shares corners with 6 Ba and 1 B (B–S–B 119°). Through its 3 S, B2 shares edges with 4 Ba, and corners with 2 Ba and 1 B (B–S–B 119°).", "No moments survive from a start with parallel spins.", "The band gap is indirect, from the zone-boundary point k = (0.5, 0, 0.5) to the zone-boundary point k = (0.5, 0, 0). The least direct gap lies at the zone-boundary point k = (0.5, 0, 0). Here k is in the reciprocal axes of the conventional cell."]}, "run_times": {"relaxation_and_ground_state": ["The learned potential PET-MAD, first guess at the structure, which DFT may not use (10 atoms): 12 s on 4 vCPUs (Intel Xeon).", "r²SCAN+rVV10 single point (10 atoms, 36 k-points, spin-polarised): 19 s on 4 vCPUs (AMD EPYC).", "r²SCAN+rVV10 single point (10 atoms, 160 k-points): 6 s on 16 vCPUs (AMD EPYC).", "r²SCAN+rVV10 relaxation (10 atoms, 36 k-points, 10 steps): 39 s on 4 vCPUs (Intel Xeon Platinum 8488C).", "r²SCAN+rVV10 single point with band energies (10 atoms, 36 k-points, bands at 154 k-points): 15 s on 16 vCPUs (AMD EPYC).", "r²SCAN+rVV10 single point with band energies (10 atoms, 36 k-points, bands at 14 k-points): 7 s on 4 vCPUs (AMD EPYC 9R45).", "Together these used 11 vCPU-minutes."]}}